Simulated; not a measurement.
{"formula": "Ba4AgAuI2", "space_group": "P2/m", "property": "electric field gradients and quadrupole couplings", "method": {"name": "r²SCAN+rVV10", "program": "dft", "known_error": "These runs use's own PAW data, which differ from the ground state's."}, "notes": ["The gradients are for atoms at rest. Vzz is the tensor's principal value of largest size. A coupling is the size of eQVzz/h, for the isotope's tabulated quadrupole moment Q (Stone, IAEA, INDC(NDS)-0833, 2021). A site's number counts its element's sites in the structure's order.", "Spin–orbit coupling is left out, which can move the gradients at and beside Au and I. In our tests it moved some heavy elements' by next to nothing, and Bi's in Bi₂Se₃ by over half.", "At Ba1, Ba2, Ag, I1 and I2, a coarser mesh of k-points may change the gradient by up to a quarter, or by 0.04 × 10²¹ V/m² where it is small.", "The remaining notes are on the crystal's structure and ground state.", "r²SCAN+rVV10 puts Cu's and Ag's filled d levels too high, so such a compound's gap is typically 0.6 to 1.1 eV too narrow, and can close."], "caution": "Some of these results are doubtful; see the notes after them.", "values": {"sites": {"Ba1": {"Vzz_1e21_V_per_m2": -4.4, "asymmetry": 0.08, "isotope": "137Ba", "quadrupole_coupling_size_MHz": 25.1, "highest_NQR_line_MHz": 12.6}, "Ba2": {"Vzz_1e21_V_per_m2": -4.28, "asymmetry": 0.06, "isotope": "137Ba", "quadrupole_coupling_size_MHz": 24.4, "highest_NQR_line_MHz": 12.2}, "Ag": {"Vzz_1e21_V_per_m2": -0.88, "asymmetry": 0.21}, "Au": {"Vzz_1e21_V_per_m2": -4.79, "asymmetry": 0.25, "Vzz_axis": "at 50° to its shortest bond (to Ba)", "isotope": "197Au", "quadrupole_coupling_size_MHz": 63.3, "highest_NQR_line_MHz": 32.0}, "I1": {"Vzz_1e21_V_per_m2": 2.53, "asymmetry": 0.47, "isotope": "127I", "quadrupole_coupling_size_MHz": 42.1, "highest_NQR_line_MHz": 12.1}, "I2": {"Vzz_1e21_V_per_m2": 2.71, "asymmetry": 0.4, "isotope": "127I", "quadrupole_coupling_size_MHz": 45.1, "highest_NQR_line_MHz": 13.1}}}, "structure": {"cell": {"a": 8.081, "b": 4.662, "c": 9.189, "beta": 107.01}, "sites": [["Ba", "2m", 0.2675, 0, 0.7891], ["Ba", "2n", 0.2429, 0.5, 0.2142], ["Ag", "1a", 0, 0, 0], ["Au", "1e", 0.5, 0.5, 0], ["I", "1f", 0, 0.5, 0.5], ["I", "1g", 0.5, 0, 0.5]], "relaxed_in": "r²SCAN+rVV10", "starting_structure": "a calculated one from the Alexandria database"}, "ground_state": {"method": "r²SCAN+rVV10", "program": "dft", "energy_above_hull_meV_per_atom": 10, "magnetic_order": "none"}, "notes_on_the_results": {"notes": ["At Au, a coarser mesh of k-points changes the gradient by 7%.", "By Löwdin's projections in the DFT code, Au's d orbitals hold 9.67 electrons, and dxy + dx²−y² − (dxz + dyz)/2 − dz² is 0.00, with z along the axis of Vzz. These counts move charge from anions to cations, so they compare only between sites with like neighbours, and to about 0.03 electron. A positive imbalance makes Vzz more positive, but uneven p orbitals, which aren't counted, often outweigh it.", "The gradient at Au is less sure than the known error says. Those of linear gold(I) were 11 to 38% too small, and those of square-planar gold(III) up to 1.9 mm/s off, most of all where the measured one is near zero."]}, "run_times": {"this_property": ["r²SCAN+rVV10 single point with electric field gradients (8 atoms, 1,188 k-points): 39 s on 16 vCPUs (Intel Xeon).", "r²SCAN+rVV10 single point with electric field gradients on a coarser k-mesh as a check (8 atoms, 560 k-points): 2.5 min on 4 vCPUs (Intel Xeon).", "r²SCAN+rVV10 single point (8 atoms, 270 k-points): 22 s on 16 vCPUs (Intel Xeon).", "Together these used 26 vCPU-minutes."]}}